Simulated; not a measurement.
{"formula": "BiCuNiSe3", "space_group": "P2_12_12_1", "property": "Bader charges", "method": {"name": "r²SCAN, with Bader's analysis of the density", "program": "our DFT code", "known_error": "In our tests on over 100 crystals, our DFT code's and VASP's mean charges of an element differed by 0.01 e in the median, and by about 0.3 e at most, in perchlorates, where our DFT code's match a calculation with all the electrons."}, "notes": ["Sites are numbered by element in the order of the structure's list, and are given only where an element's atoms differ by 0.05 e or more.", "A Bader charge is not an oxidation state: in a salt it's usually smaller, and in an alloy it also counts how the atoms share the space.", "Our own script averages the atoms' charges, and gives any maximum of the density on a bond between two like atoms of a non-metal or metalloid to those atoms.", "The values leave out spin–orbit coupling.", "The remaining notes are on the crystal's structure and ground state.", "r²SCAN puts Cu's and Ag's filled d levels too high, so such a compound's gap is typically 0.6 to 1.1 eV too narrow, and can close."], "caution": "The crystal's structure or ground state is in some doubt; see the notes after the results.", "structure": {"cell": {"a": 5.065, "b": 7.912, "c": 13.041}, "sites": [["Bi", "4a", 0.0928, 0.1238, 0.1385], ["Cu", "4a", 0.0245, 0.1163, 0.4399], ["Ni", "4a", 0.0076, 0.6339, 0.7487], ["Se", "4a", 0.2237, 0.1314, 0.9081], ["Se", "4a", 0.2193, 0.3813, 0.7018], ["Se", "4a", 0.2282, 0.6336, 0.9063]], "relaxed_in": "r²SCAN", "starting_structure": "a calculated one from the Open Quantum Materials Database"}, "values": {"mean_charges_e": {"Bi": 0.97, "Cu": 0.43, "Ni": 0.34, "Se": -0.58}, "charges_of_unlike_sites_e": {"Se1": -0.63, "Se2": -0.53, "Se3": -0.59}, "mean_basin_volumes_Å3": {"Bi": 26.0, "Cu": 14.4, "Ni": 13.6, "Se": 25.6}}, "ground_state": {"method": "r²SCAN", "program": "our DFT code", "energy_above_hull_meV_per_atom": 27, "magnetic_order": "none"}, "notes_on_the_results": {"notes": ["The remaining notes are on the crystal's structure and ground state.", "The ground state's band edges weren't searched for again with spin–orbit coupling, so its gap with that may be too wide."]}, "run_times": {"this_property": ["Our DFT code, r²SCAN single point with Bader charges (24 atoms, 80 k-points): 51 s on 16 vCPUs (AMD EPYC)."]}}